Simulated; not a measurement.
{"material": "amorphous Al₄₂Hf₃₆Y₂₂ oxide", "nominal_atomic_percent": {"Al": 15.67, "Hf": 13.43, "O": 62.69, "Y": 8.21}, "how_its_cells_were_made": "The learned potential PET-MAD-S 1.6 cooled 6 melts of about 100 atoms (starting temperature 3900 to 4400 K) at 85 to 97 K/ps, with its pressure corrected to DFT's, to 45% of their starting temperature, and then to 300 K in a few ps. VASP, in r²SCAN+rVV10 without spin, then relaxed each glass's atoms and volume at 0 K. Springs kept the hot anions from pairing. So fast a quench leaves more disorder than a real glass has, and the composition may really crystallise or unmix.", "cells": 6, "density": {"method": "The volume that VASP's r²SCAN+rVV10 gave after the learned potential's quench.", "known_error": "It was 4% from the measured density (root mean square) in 45 oxide glasses and dense films.", "g_per_cm3": 6.23}, "thermal_conductivity": {"method": "Calculated by the harmonic theory of Allen and Feldman, in r²SCAN+rVV10 without spin, by our plane-wave PAW DFT code. That relaxed each cell's atoms again at its volume, to 0.003 eV/Å, and found its force constants by perturbation theory, at 500 eV and Γ. They were interpolated to 4×4×4 wavevectors, with the long-ranged forces of the Born charges. A mode's diffusivity sums its couplings to the others by the heat flux, and we gave that sum's delta function a Gaussian's standard deviation of 1.2 to 1.3 meV, which is four spacings of the lower half of the modes. The modes have Bose–Einstein statistics, and the structure is frozen at every temperature. Anharmonicity, the long free paths of sound waves, any electrons' heat and a film's interfaces are left out.", "known_error": "It usually reads low, and it failed its check on films. For about 55 bulk oxide glasses at room temperature, it gave a median 0.8 of the measured value, and 0.65 to 1.1 for eight in ten. About a quarter of those were measured as diffusivities, which we multiplied by our own heat capacities. For 19 oxide and nitride films the median was 0.8 too, but that range was 0.5 to 1.6, and it predicted the changes between one laboratory's films no better than assuming none. In–Zn and In–Ga–Zn oxides read 0.45 to 0.75, and no oxide of Hf or Zr could be checked. Other temperatures are nearly unchecked, and the cold values can be much lower still, as Si₃N₄'s was at 100 K.", "numerical_tests": "In tests on three to fourteen oxide cells each, other k-points, a higher cutoff or HSE06 moved the value at 300 K by under 2%. Twice the atoms moved Al₂O₃'s by 2%, and SiO₂'s by −1 ± 8%. VASP's force constants, with our own sum, agreed within 3% in two cells.", "cautions": ["Some of these results are doubtful; see the notes after them."], "at_300_k_w_per_m_k": 0.875, "its_standard_error_over_the_cells": 0.01, "by_cell_at_300_k_w_per_m_k": {"1": 0.893, "2": 0.822, "3": 0.89, "4": 0.888, "5": 0.866, "6": 0.894}, "thermal_diffusivity_at_300_k_mm2_per_s": 0.355, "by_temperature_w_per_m_k": {"100 K": 0.397, "150 K": 0.57, "200 K": 0.703, "250 K": 0.803, "300 K": 0.875, "400 K": 0.969, "500 K": 1.02, "600 K": 1.05}, "notes_on_the_results": {"cautions": ["In cell 6, some interpolated modes away from Γ are imaginary, and are left out."]}}, "minimum_thermal_conductivity": {"method": "Cahill and Pohl's formula, for comparison, with the speeds of sound from Voigt's averages of VASP's r²SCAN+rVV10 elastic constants. For those a learned potential proposed how the ions follow a strain.", "known_error": "For about 75 oxides and nitrides, the value at 300 K was a median 1.0 times the measured one, and 0.7 to 1.6 for eight in ten. Such cells' Young's moduli average about a fifth under the measured ones, so the speeds are probably a tenth low.", "longitudinal_and_transverse_speeds_km_per_s": [5.42, 2.92], "at_300_k_w_per_m_k": 1.0, "at_high_temperature_w_per_m_k": 1.2}, "thermodynamics": {"method": "Our harmonic sums over the same r²SCAN+rVV10 modes of our DFT code, at constant volume.", "known_error": "They weren't checked against measurements. They leave out anharmonicity, expansion, the glass transition and the configurational entropy.", "heat_capacity_j_per_g_k": {"100 K": 0.15, "150 K": 0.233, "200 K": 0.302, "250 K": 0.355, "300 K": 0.396, "400 K": 0.448, "500 K": 0.479, "600 K": 0.498}, "vibrational_entropy_at_300_k_j_per_k_and_mole_of_atoms": 17.9, "zero_point_energy_mev_per_atom": 75.0}, "vibrations": {"method": "Our sums over the same harmonic r²SCAN+rVV10 modes and Allen–Feldman diffusivities of our DFT code, with the cells pooled. A participation ratio is 1 where all atoms share a mode's energy equally.", "known_error": "They weren't checked against measurements. In four cells of various glasses, VASP's wavenumbers agreed within about 5 cm⁻¹ (root mean square). So small a cell describes the lowest band poorly, and overstates a localised mode's participation ratio.", "columns": ["per cent of the modes", "their mean diffusivity in mm²/s", "per cent of the conductivity at 300 K", "their mean participation ratio at Γ", "per cent of the infrared intensity at Γ, by the Born charges of every cell"], "by_wavenumber_per_cm": {"0 to 100": [7.2, 0.611, 17.1, 0.19, 0.9], "100 to 200": [16.2, 0.392, 23.7, 0.29, 4.9], "200 to 300": [15.1, 0.337, 17.7, 0.41, 11.9], "300 to 400": [14.3, 0.321, 14.2, 0.4, 17.1], "400 to 500": [13.6, 0.316, 11.5, 0.37, 19.1], "500 to 600": [11.5, 0.289, 7.5, 0.32, 18.5], "600 to 700": [8.7, 0.265, 4.3, 0.29, 12.1], "700 to 800": [7.7, 0.237, 2.7, 0.22, 8.6], "800 to 900": [5.2, 0.213, 1.3, 0.14, 6.1], "900 to 1000": [0.4, 0.127, 0.1, 0.03, 0.6], "1000 to 1100": [0.1, 0.029, 0.0, 0.02, 0.2]}}, "dielectric_response": {"method": "Perturbation theory in r²SCAN+rVV10 by our DFT code, on a shifted 2×2×2 mesh, with the ions' part from the harmonic modes at Γ. One soft mode can dominate that part in a cell, so these are medians over every cell.", "known_error": "These weren't themselves checked against measurements. In 356 oxide cells both constants were a median 2% above those of a method in VASP, whose static constant erred by about 25% against measured oxides. That one was 1.6 to 1.8 times too high for five of nine films with much La or Zr, and only 0.4 to 0.6 of the four highest measured constants, those of Nb₂O₅, SrTa₂O₆, LaLuO₃ and a bismuth borate.", "electronic_dielectric_constant": 3.66, "static_dielectric_constant": 15.4, "mean_born_charges_e": {"Al": 2.88, "Hf": 4.69, "O": -2.22, "Y": 3.74}}, "run_times": ["r²SCAN+rVV10 relaxation, perturbation theory with a field and Allen–Feldman sums in our DFT code, 6 runs (99 to 102 atoms): 538 to 601 s each on 16 vCPUs (AMD EPYC)."]}